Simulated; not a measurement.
{"formula": "Sr2ZnN2", "space_group": "I4/mmm", "property": "spin–orbit splittings at the band edges", "method": {"name": "r²SCAN with spin–orbit coupling", "program": "dft", "known_error": "In our tests on 11 semiconductors with no atom heavier than tellurium, r²SCAN's split-off energies were typically 5% under the measured ones (in Carrier and Wei, arXiv:cond-mat/0403409), while its gaps are usually too narrow, and its spin splittings have had only one test against measurement (Sakano et al., arXiv:1205.3005)."}, "notes": ["The bands, and so the gap, were made self-consistent with spin–orbit coupling, with no atom moved.", "The crystal has an inversion, which with time reversal keeps every level twofold, so no band's spins are split.", "The remaining notes are on the crystal's structure and ground state.", "The gap in r²SCAN is typically 20 to 30% too narrow, by our tests."], "values": {"r²SCAN_gap_without_the_coupling_eV": 1.14, "r²SCAN_gap_with_the_coupling_eV": 1.11, "valence_top_at": "Γ", "conduction_bottom_at": "Γ", "valence_spin_splitting_meV": 0, "valence_spin_splitting_coefficient_α_eV_Å": 0, "conduction_spin_splitting_meV": 0, "conduction_spin_splitting_coefficient_α_eV_Å": 0}, "structure": {"cell": {"a": 3.853, "c": 12.778}, "sites": [["Sr", "4e", 0, 0, 0.3415], ["Zn", "2a", 0, 0, 0], ["N", "4e", 0, 0, 0.1424]], "relaxed_in": "r²SCAN", "starting_structure": "a measured one from the Crystallography Open Database"}, "ground_state": {"method": "r²SCAN", "program": "dft", "energy_above_hull_meV_per_atom": 0, "magnetic_order": "none"}, "notes_on_the_results": {"notes": ["Without the coupling, neither edge is a threefold level that lies clear of the other bands, so no split-off energy is given."]}, "run_times": {"this_property": ["r²SCAN+SOC single point with band energies (5 atoms, 100 k-points, with a search for the band edges): 8 s on 16 vCPUs (AMD EPYC)."]}}